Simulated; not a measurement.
{"formula": "MnGe2Te2F2", "space_group": "P-4m2", "property": "vacancy", "of": {"defect": "Ge vacancy", "charge": 0}, "method": {"name": "r²SCAN supercell, relaxed in a fixed cell", "program": "dft", "known_error": "In 25 pure metals the vacancy's energy was 0.3 eV from the measured one on average and up to 1.1 eV off, and five vacancies other than O's in compounds with a gap were 0.2 to 1.1 eV too low; no alloy or metallic compound was checked, and of magnetic compounds only two oxides, whose O vacancies were 0.3 and 0.9 eV too high."}, "notes": ["Only the neutral defect was calculated, though in a crystal with a gap a charged one may cost less.", "The values leave out spin–orbit coupling.", "The remaining notes are on the crystal's structure and ground state.", "r²SCAN can choose the wrong magnetic order, or give one to a crystal that really has none."], "caution": "The crystal's structure or ground state is in some doubt; see the notes after the results.", "values": {"formation_energy_with_its_atom_put_in_its_element_eV": null, "element_as": null, "change_of_net_moment_muB": null}, "structure": {"cell": {"a": 3.936, "c": 9.434}, "sites": [["Mn", "1a", 0, 0, 0], ["Ge", "2g", 0, 0.5, 0.3561], ["Te", "2g", 0, 0.5, 0.8032], ["F", "1c", 0.5, 0.5, 0.5], ["F", "1d", 0, 0, 0.5]], "relaxed_in": "r²SCAN", "starting_structure": "a calculated one from the Open Quantum Materials Database"}, "ground_state": {"method": "r²SCAN", "program": "dft", "energy_above_hull_meV_per_atom": 435, "magnetic_order": "antiferromagnetic"}, "notes_on_the_results": {"notes": ["Its energy isn't settled. Of the 42 atoms over 5.2 Å away, it moves 7 by more than the 0.5 Å that is allowed. The largest such move is Ge's 0.65 Å, so the supercell may be too small for it, or the crystal unstable. The crystal itself has a lower form, into which the defect lets it relax. With the atom put back, the supercell of 70 atoms relaxes to 87 meV per atom under the crystal, or 6.06 eV in all. There Ge has moved furthest, by 0.68 Å, and to within 0.1 Å the space group is P1. In a supercell of 70 atoms that repeats every 12.4 Å, the calculation gave −0.48 eV for the vacancy, against Ge (space group Fd-3m). That is after 0.57 eV was taken off, by an estimate, for electrons or holes that crowd the bands. The vacancy is set against the supercell relaxed without it, which lies 6.06 eV under the undistorted crystal. The cell's net moment changed by 0.06 μB. A lone vacancy's energy in this crystal may be very different, so nothing here counts as a value. A learned potential (PET-OMat) finds the crystal itself ready to distort, as DFT does, so DFT started from the undistorted crystal. There was no general search for other minima, and one may be lower. Two further starting structures for DFT had a new bond between two of the vacancy's anions. One of those gave the lowest form, though those anions moved apart again. Its lead over the other forms may include the crystal's own gain.", "The remaining notes are on the crystal's structure and ground state.", "Without a U, the gap in r²SCAN of a compound with moments on an open d shell can be several times too narrow."]}, "run_times": {"this_property": ["The learned potential PET-OMat, relaxations of a supercell with a vacancy (69 atoms, 1 defect position): 2.2 min on 16 vCPUs (AMD EPYC).", "r²SCAN relaxation in a fixed cell, 4 runs (2×2×2 k-mesh, spin-polarised): from 3.4 min (70 atoms, 10 steps) to 6.6 min (69 atoms, 21 steps) on 16 vCPUs (AMD EPYC), summing to 21 min.", "r²SCAN single point, 5 runs (spin-polarised): from 69 s (69 atoms, 2×2×2 k-mesh) to 4.7 min (70 atoms, 3×3×3 k-mesh) on 16 vCPUs (AMD EPYC), summing to 12 min.", "r²SCAN single point, 2 runs (14 atoms, spin-polarised): 15 s (40 k-points) and 30 s (135 k-points) on 4 vCPUs (AMD EPYC).", "Together these used 9.5 vCPU-hours.", "Its runs, timed or not, include those on the perfect crystal, but not any shared ones behind its element's energy."]}}